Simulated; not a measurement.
{"defect": "In in place of Hf", "place": "0.4 Å into the amorphous HfO₂ from interface 1, amorphous In₂O₃ under amorphous HfO₂", "stack": "amorphous HfO₂ on amorphous In₂O₃", "series": ["In on the Hf site of amorphous HfO₂ in a stack of amorphous HfO₂ on amorphous In₂O₃, by its depth at interface 1, amorphous In₂O₃ under amorphous HfO₂"], "model": "The clean cell has 250 atoms and is 11.0 × 11.0 Å in the plane. It repeats 14 Å of amorphous In₂O₃ and 12 Å of amorphous HfO₂, with no vacuum. The periodic stack has 14 Å of amorphous In₂O₃ and 12 Å of amorphous HfO₂, with two abrupt interfaces and no hydrogen. Both glasses were melted and quenched together, with walls to keep their cations from mixing, on the learned potential NEP89, and then annealed on the learned potential PET-MAD, while a restraint kept the layers from polarising along the normal. This one was chosen from 8 that r²SCAN relaxed, by their energies, gaps, built-in fields and odd coordinations. r²SCAN aged it by keeping whichever of 420 local disturbances lowered it without ordering the glass further, and relaxed its atoms and its period at a fixed area. It is one model of many possible local structures.", "method": "Plane-wave PAW DFT in our DFT code, with waves that fade out about a cutoff of 510 eV and end at 561, the one k-point (¼, ¼, ¼) and 0.01 eV of Gaussian smearing. The meta-GGA r²SCAN and the screened hybrid HSE06 each relaxed all the atoms, at a fixed lattice. The learned potential PET-MAD, which knows no charge, relaxed 44 starts near this site and proposed 11 forms. Rough neutral single points, and then the relaxed states' orbitals, suggested which charges could be stable with the Fermi level between about -0.3 and 3.6 eV on HSE06's scale below. No charge past ±4 was tried, nor past ±2 in a cell that differs from the clean one only by an O atom or an added H. r²SCAN relaxed the likeliest forms, and some that were built by rule, with the charge +1, 0 or −1. In each charge that it held, it also relaxed any new form among the lowest two that another learned potential found from those forms and 32 or more distortions. That search had two rounds, whose starts and forms are counted together, repeats included. The second had more and other distortions, and handed up to twice as many forms to r²SCAN. HSE06 relaxed the lowest of them and further starts, with the charge +1, 0 or −1. Each charge's lowest state was then solved again, in every functional, with a free spin and a search for lower electronic states. A charge counts only if it stays at the defect. Its periodic images are removed by this study's own solution of Komsa and Pasquarello's model, with a Gaussian charge and a fitted dipole between layers of calculated permittivity, lined up at the far atoms. As a check, HSE06 relaxed each state again in a cell of twice the area, without that search. A layer's band edges are calculated apart, in the same functional on a k-mesh, and lined up by the potential at its inner atoms. They are the bulk material's, and lack a thin layer's confinement, though a monolayer's are those of the lone sheet. A crystal's have r²SCAN's shift from spin–orbit coupling, which nothing else has, and a glass's lie in the tails of its bands. No energy has vibrations or temperature.", "known_errors": "Against 10 measured levels of dangling bonds at Si and SiC under SiO₂, HSE06 was 0.58 eV off on average (28% of the gap). That failed our check, as it did no better between like cases than predicting no change. On Si its +1/0 levels were on average 0.31 eV too low (28%), and its 0/−1 levels 0.13 eV too high (12%). On SiC those of a C adatom over a second-layer C, which may not be the measured centre, were 2.01 eV too high (62%). Against 46 measured levels of main-group defects in bulk crystals, placed in the middle of such stacks' channels, HSE06 gave a value for 43, and was 0.13 eV off on average (7% of the gap). That missed our marks, but beat predicting no change between like cases. Against 24 measured levels of transition metals placed likewise, HSE06 was 0.18 eV off on average (13% of the gap). That passed our check. Against 9 measured levels in insulators, which are less surely assigned, HSE06 gave a value for 7, and was 0.54 eV off on average (8% of the insulator's calculated gap), mostly too low. That missed our marks, but beat predicting no change between like cases. Against 36 measured valence offsets at insulators, HSE06 was 0.73 eV off on average (36% of their size), mostly too low. That missed our marks, but beat predicting no change between like cases. HSE06's isotropic hyperfine couplings were a median of 22% from 9 measured ones. That missed our marks, but beat predicting no change between like cases. A 4×4 k-mesh moved r²SCAN's formation energies of seven defects by up to 0.03 eV (about 1%) in a stack on Si that is 12 Å wide, and a Si vacancy's by 0.18 eV (about 5%) in one of 11 Å. The search for forms had one round unless the method says two, and it can miss a lower one, above all in a glass. After one round, a harder search put some charge over 0.1 eV lower in r²SCAN in 18 of 70 random defects, by 0.55 eV on average (19% of those formation energies) and up to 1.3. After two, a third round did so in 8 of 50 others, by 0.47 eV on average (23% of those formation energies) and up to 1.0. A state with fewer than two unpaired electrons had our DFT code's light search for lower electronic states, and its standard one lowered none of 180 such states. In 139 defects, VASP's r²SCAN levels on the same structures differed by 0.02 eV on average (0.8% of the first layer's HSE06 gap).", "notes": ["In HSE06's charge +1 the stack's own anions have bonded to each other (O107–O197), which takes two holes. A level that makes such a bond may be the stack's own, and the search reaches it beside only some defects.", "In a cell of twice the area, charge −1 relaxed to other bonds, which is part of its change there.", "The defect may have further levels in its own layer's wider gap, since a charge whose orbital lies in the bands of amorphous In₂O₃ can't be kept on it here."], "conventions": "Edges, levels and orbitals count from each functional's own valence edge of amorphous In₂O₃, where that layer comes nearest to the defect. A formation energy has the Fermi level there, and exchanges atoms with tetragonal In and hcp Hf. A solid element has its r²SCAN structure, a dense k-mesh, and no spin unless it's Cr, Mn, Fe, Co or Ni. A hybrid's energy for a metal is a doubtful zero, as the program often warned there of an unstable state, and its search lowered Co and Ni by 0.1 to 0.3 eV an atom. Atoms keep their numbers in the clean stack. The near atoms' places count from the defect's centre, with z across the layers. Each is at its periodic image nearest that, so a bond may cross the cell's edge. An IAO charge is an atom's charge in our DFT code's intrinsic atomic orbitals. A distortion includes any shift of whole layers against each other, which so small a cell can exaggerate.", "the_site_in_the_clean_stack_in_HSE06": {"atoms": [{"atom": "Hf139", "bonds_angstrom": ["O 2.016", "O 2.072", "O 2.103", "O 2.150", "O 2.191", "O 2.245"], "iao_charge": 1.65}]}, "band_edges_eV": {"HSE06": {"amorphous In₂O₃": {"valence": 0.0, "conduction": 2.04}, "amorphous HfO₂": {"valence": -0.29, "conduction": 5.26}}, "HISS": {"amorphous In₂O₃": {"valence": 0.0, "conduction": 2.96}, "amorphous HfO₂": {"valence": -0.32, "conduction": 6.04}}, "TASK": {"amorphous In₂O₃": {"valence": 0.0, "conduction": 2.02}, "amorphous HfO₂": {"valence": -0.3, "conduction": 5.02}}, "r²SCAN": {"amorphous In₂O₃": {"valence": 0.0, "conduction": 1.12}, "amorphous HfO₂": {"valence": -0.29, "conduction": 4.15}}}, "lowest held charges as the Fermi level rises through the gap of amorphous In₂O₃": {"HSE06": ["+1", "−1"], "HISS": ["+1", "−1"], "TASK": ["+1", "−1"], "r²SCAN": ["+1", "−1"]}, "charge_transition_levels": [{"charges": "+1/0", "eV": {"HSE06": 1.87, "HISS": 2.52, "TASK": 0.7, "r²SCAN": 0.78}, "against amorphous In₂O₃": {"in the gap": ["HSE06", "HISS", "TASK", "r²SCAN"]}, "in_HSE06": {"both_charges_can_be_the_lowest": false, "mass_weighted_distortion_angstrom_root_u": 13.5, "note": "The two charges differ in their bonds, so the distortion and any relaxation energy include that rebonding, which may have a barrier.", "from the edges of amorphous In₂O₃, eV": {"over_valence": 1.87, "under_conduction": 0.17}, "from the edges of amorphous HfO₂, eV": {"over_valence": 2.16, "under_conduction": 3.39}, "eV in a cell of twice the area": 1.85}}, {"charges": "+1/−1", "eV": {"HSE06": 1.52, "HISS": 2.01, "TASK": 0.6, "r²SCAN": 0.66}, "against amorphous In₂O₃": {"in the gap": ["HSE06", "HISS", "TASK", "r²SCAN"]}, "in_HSE06": {"both_charges_can_be_the_lowest": true, "mass_weighted_distortion_angstrom_root_u": 18.6, "note": "The two charges differ in their bonds, so the distortion and any relaxation energy include that rebonding, which may have a barrier.", "from the edges of amorphous In₂O₃, eV": {"over_valence": 1.52, "under_conduction": 0.52}, "from the edges of amorphous HfO₂, eV": {"over_valence": 1.81, "under_conduction": 3.74}, "eV in a cell of twice the area": 1.53}}, {"charges": "0/−1", "eV": {"HSE06": 1.17, "HISS": 1.5, "TASK": 0.5, "r²SCAN": 0.54}, "against amorphous In₂O₃": {"in the gap": ["HSE06", "HISS", "TASK", "r²SCAN"]}, "in_HSE06": {"both_charges_can_be_the_lowest": false, "mass_weighted_distortion_angstrom_root_u": 9.4, "note": "The two charges differ in their bonds, so the distortion and any relaxation energy include that rebonding, which may have a barrier.", "from the edges of amorphous In₂O₃, eV": {"over_valence": 1.17, "under_conduction": 0.87}, "from the edges of amorphous HfO₂, eV": {"over_valence": 1.47, "under_conduction": 4.09}, "at the fixed atoms of charge 0": {"vertical_level_eV": 2.8, "relaxation_energy_eV": 1.63}, "at the fixed atoms of charge −1": {"vertical_level_eV": 0.07, "relaxation_energy_eV": 1.1}, "eV in a cell of twice the area": 1.22}}], "U = E(q+1) + E(q−1) − 2E(q), in eV, by q": {"0": {"HSE06": -0.7, "HISS": -1.02, "TASK": -0.2, "r²SCAN": -0.24}}, "charge_states": [{"charge": "+1", "formation_energy_eV": {"HSE06": 5.49, "HISS": 5.11, "r²SCAN": 6.35}, "in_HSE06": {"net_spin_moment_mu_B": 0, "atoms": [{"atom": "In251", "bonds_angstrom": {"O237": 2.067, "O243": 2.124, "O107": 2.139, "O113": 2.141, "O224": 2.318}, "iao_charge": 1.25}, {"atom": "In5", "bonds_angstrom": {"O202": 1.988, "O173": 2.021, "O61": 2.074, "O128": 2.126}, "bond_angles_degrees": [83.0, 87.1, 94.1, 116.3, 123.0, 147.8], "iao_charge": 1.23, "iao_charge_in_the_clean_stack": 1.2}, {"atom": "O239", "bonds_angstrom": {"In11": 2.047, "In44": 2.162, "In8": 2.196}, "bond_angles_degrees": [84.9, 120.4, 125.5], "iao_charge": -0.83, "iao_charge_in_the_clean_stack": -0.82}, {"atom": "In7", "bonds_angstrom": {"O85": 2.102, "O115": 2.105, "O84": 2.118, "O88": 2.191, "O121": 2.243}, "iao_charge": 1.26, "iao_charge_in_the_clean_stack": 1.23}, {"atom": "O61", "bonds_angstrom": {"In12": 2.02, "In5": 2.074, "In24": 2.122}, "bond_angles_degrees": [96.6, 129.7, 133.6], "iao_charge": -0.84, "iao_charge_in_the_clean_stack": -0.83}, {"atom": "In12", "bonds_angstrom": {"O61": 2.02, "O111": 2.039, "O130": 2.083, "O220": 2.099, "O87": 2.495}, "iao_charge": 1.24, "iao_charge_in_the_clean_stack": 1.23}, {"atom": "O107", "bonds_angstrom": {"O197": 1.447, "In251": 2.139, "In24": 2.18}, "bond_angles_degrees": [88.2, 106.3, 140.1], "iao_charge": -0.44, "iao_charge_in_the_clean_stack": -0.81}, {"atom": "O129", "bonds_angstrom": {"Hf169": 2.093, "Hf166": 2.102, "Hf147": 2.129}, "bond_angles_degrees": [106.1, 114.2, 135.6], "iao_charge": -0.77, "iao_charge_in_the_clean_stack": -0.78}], "new_bonds_angstrom": {"In13–O174": 2.28, "O107–O197": 1.45, "O107–In251": 2.14, "O113–In251": 2.14, "O224–In251": 2.32, "O237–In251": 2.07, "O243–In251": 2.12}, "broken_bonds_angstrom": {"In5–O239": 2.82, "In7–O61": 3.69, "In12–O107": 3.23, "O129–Hf131": 3.2, "Hf169–O183": 3.16}, "largest_move_of_a_host_atom_angstrom": {"within 5 Å": 1.18, "beyond": 0.46}, "included_correction_for_periodic_images_eV": 0.01, "near_atoms_angstrom": {"In251": [-0.31, 0.01, 0.13], "O107": [1.66, 0.61, -0.46], "O113": [-0.61, -2.04, -0.4], "O237": [-1.38, 1.24, -1.14], "O197": [2.05, 0.52, 0.93], "O243": [-1.21, -0.89, 1.83], "O224": [-0.69, 1.75, 1.61], "O250": [2.19, -2.08, 0.01], "In31": [-2.24, 2.46, 0.25], "Hf156": [-2.1, -2.59, 1.0], "O220": [-1.06, -0.66, -3.25], "Hf141": [2.67, -1.27, 1.87], "O190": [-3.31, 0.85, 1.16], "Hf149": [-2.19, 0.56, 2.83], "O61": [1.42, 1.74, -2.87], "In12": [0.95, -0.11, -3.53], "O245": [1.21, -2.71, 2.17], "O130": [1.2, -2.05, -2.82], "In3": [-2.56, 0.63, -2.72], "In24": [2.71, 2.33, -1.29], "Hf166": [3.6, 1.99, 1.94], "O87": [3.39, -0.59, -3.4], "Hf147": [-5.05, -0.02, 0.58], "In5": [0.93, 3.65, -3.5], "O202": [2.42, 4.17, -2.29], "O173": [-0.98, 4.23, -3.21], "O84": [4.47, 2.3, -2.57], "O111": [1.45, -0.21, -5.5], "In44": [1.59, -3.49, -4.37], "O129": [5.37, 0.94, 2.39], "O128": [0.33, 3.02, -5.44], "Hf169": [-5.33, 0.6, 4.43], "In7": [4.44, 3.0, -4.57], "O88": [5.13, 0.94, -4.89], "O121": [3.02, 2.83, -6.29], "O239": [2.34, -5.42, -5.0], "O115": [4.96, 4.92, -3.9], "In8": [4.27, -4.38, -5.2], "In11": [1.6, 4.47, -6.55], "O85": [-5.23, 3.17, -6.19]}}, "change of HSE06's formation energy in a cell of twice the area, eV": 0.02, "higher_forms_without_the_electronic_search": {"r²SCAN": [{"eV_higher": 0.23, "net_spin_moment_mu_B": 0, "new_bonds_angstrom": {"In13–O174": 2.23, "O107–Hf141": 2.23, "O107–Hf166": 2.39, "O107–O197": 1.47, "O113–In251": 2.08, "Hf169–O218": 2.79, "O197–In251": 2.09, "O220–In251": 2.48, "O237–In251": 2.05, "O243–In251": 2.22}, "broken_bonds_angstrom": {"In5–O239": 3.4, "In7–O61": 4.13, "In12–O107": 4.17, "O129–Hf131": 3.21, "Hf166–O197": 3.19, "Hf169–O183": 3.33}}, {"eV_higher": 0.28, "net_spin_moment_mu_B": 0, "new_bonds_angstrom": {"In13–O174": 2.4, "In24–O197": 2.18, "O107–Hf141": 2.17, "O107–O197": 1.46, "O107–In251": 2.08, "O113–In251": 2.13, "Hf145–O197": 2.6, "Hf169–O218": 2.77, "O224–In251": 2.38, "O237–In251": 2.05, "O243–In251": 2.11}, "broken_bonds_angstrom": {"In5–O239": 3.14, "In7–O61": 3.95, "In12–O107": 3.91, "In24–O107": 2.99, "O129–Hf131": 3.11, "Hf141–O197": 3.14, "Hf169–O183": 3.42}}]}}, {"charge": "0", "formation_energy_eV": {"HSE06": 7.35, "HISS": 7.62, "r²SCAN": 7.13}, "in_HSE06": {"net_spin_moment_mu_B": 1, "atoms": [{"atom": "In251", "bonds_angstrom": {"O237": 2.098, "O107": 2.122, "O113": 2.17, "O243": 2.213, "O197": 2.231}, "iao_charge": 1.23}, {"atom": "O197", "bonds_angstrom": {"Hf141": 2.059, "In251": 2.231, "Hf166": 2.47}, "bond_angles_degrees": [98.5, 107.5, 153.9], "iao_charge": -0.55, "iao_charge_in_the_clean_stack": -0.74}, {"atom": "O183", "bonds_angstrom": {"Hf141": 2.059, "Hf166": 2.115, "Hf134": 2.19}, "bond_angles_degrees": [90.9, 111.1, 154.3], "iao_charge": -0.66, "iao_charge_in_the_clean_stack": -0.79}, {"atom": "In13", "bonds_angstrom": {"O185": 2.059, "O60": 2.062, "O84": 2.081, "O56": 2.12, "O174": 2.209}, "iao_charge": 1.18, "iao_charge_in_the_clean_stack": 1.19}, {"atom": "O90", "bonds_angstrom": {"In38": 2.106, "In1": 2.141, "Hf146": 2.229}, "bond_angles_degrees": [104.5, 105.7, 107.1], "iao_charge": -0.82, "iao_charge_in_the_clean_stack": -0.81}, {"atom": "O129", "bonds_angstrom": {"Hf169": 2.059, "Hf166": 2.115, "Hf147": 2.149}, "bond_angles_degrees": [106.3, 117.2, 134.2], "iao_charge": -0.77, "iao_charge_in_the_clean_stack": -0.78}, {"atom": "Hf131", "bonds_angstrom": {"O180": 2.004, "O218": 2.021, "O123": 2.06, "O177": 2.1, "O171": 2.214, "O56": 2.335}, "iao_charge": 1.58, "iao_charge_in_the_clean_stack": 1.6}, {"atom": "Hf169", "bonds_angstrom": {"O186": 1.976, "O212": 2.01, "O129": 2.059, "O93": 2.137, "O98": 2.305, "O124": 2.316}, "iao_charge": 1.53, "iao_charge_in_the_clean_stack": 1.53}], "new_bonds_angstrom": {"In13–O174": 2.21, "O107–In251": 2.12, "O113–In251": 2.17, "O197–In251": 2.23, "O237–In251": 2.1, "O243–In251": 2.21}, "broken_bonds_angstrom": {"In13–O90": 2.8, "O129–Hf131": 3.25, "Hf169–O183": 3.32}, "largest_move_of_a_host_atom_angstrom": {"within 5 Å": 0.62, "beyond": 0.49}, "hirshfeld_spins": {"O197": 0.58, "O183": 0.31}, "hyperfine_couplings_MHz": [{"atom": "O197", "isotope": "O-17", "isotropic": -51.5, "principal_values": [-255.6, 49.0, 52.0]}, {"atom": "O183", "isotope": "O-17", "isotropic": -50.1, "principal_values": [-162.6, 5.8, 6.4]}, {"atom": "In251", "isotope": "In-115", "isotropic": -153.8, "principal_values": [-157.6, -155.3, -148.6]}, {"atom": "O107", "isotope": "O-17", "isotropic": -23.7, "principal_values": [-49.0, -11.4, -10.7]}], "included_correction_for_periodic_images_eV": -0.01, "near_atoms_angstrom": {"In251": [0.0, 0.0, 0.0], "O237": [-1.38, 1.18, -1.06], "O107": [1.45, 0.64, -1.41], "O113": [-0.54, -2.06, -0.42], "O243": [-1.12, -0.77, 1.75], "O197": [1.9, 0.49, 1.07], "O224": [-0.71, 1.88, 1.74], "O250": [2.18, -2.04, -0.03], "In31": [-2.2, 2.44, 0.28], "Hf156": [-2.04, -2.48, 1.0], "O220": [-0.9, -0.59, -3.23], "Hf141": [2.66, -1.27, 1.81], "Hf149": [-2.1, 0.61, 2.81], "In12": [1.2, -0.03, -3.4], "O245": [1.23, -2.69, 2.14], "O190": [-3.35, 0.94, 1.26], "In3": [-2.49, 0.6, -2.69], "O183": [2.76, 0.39, 3.01], "O185": [-4.27, 1.0, -1.22], "Hf166": [3.6, 2.03, 1.97], "O174": [4.39, 1.41, 0.14], "Hf147": [-5.03, -0.03, 0.64], "O93": [-3.67, -0.52, 3.62], "O218": [-3.16, 2.37, 3.54], "Hf134": [2.06, 1.72, 4.61], "O56": [-3.92, 3.58, 0.63], "In38": [-1.31, 5.07, -1.59], "O84": [4.54, 2.27, -2.44], "O129": [5.34, 0.94, 2.46], "In13": [-5.21, 2.8, -0.86], "O90": [-3.38, 4.71, -1.76], "O98": [4.05, 2.19, 4.31], "O177": [4.73, 3.74, 2.08], "Hf131": [-4.34, 3.88, 2.9], "O60": [4.81, 4.58, -0.5], "O180": [-3.53, -5.5, 2.07], "Hf146": [-4.31, -5.34, 0.03], "Hf169": [-5.26, 0.64, 4.45], "O186": [4.54, -0.69, 5.3], "O171": [-2.99, 4.71, 4.44], "O124": [-4.03, -0.46, 6.08], "In1": [-4.08, -5.13, -3.42], "O212": [-4.94, 2.02, 5.88], "O123": [-5.41, 4.58, 4.51]}}, "change of HSE06's formation energy in a cell of twice the area, eV": -0.01}, {"charge": "−1", "formation_energy_eV": {"HSE06": 8.52, "HISS": 9.12, "r²SCAN": 7.67}, "in_HSE06": {"net_spin_moment_mu_B": 0, "atoms": [{"atom": "In251", "bonds_angstrom": {"O197": 2.101, "O237": 2.111, "O107": 2.155, "O113": 2.174, "O243": 2.289}, "iao_charge": 1.23}, {"atom": "In13", "bonds_angstrom": {"O185": 2.047, "O60": 2.054, "O84": 2.117, "O56": 2.13, "O174": 2.221}, "iao_charge": 1.18, "iao_charge_in_the_clean_stack": 1.19}, {"atom": "O90", "bonds_angstrom": {"In38": 2.107, "In1": 2.135, "Hf146": 2.236}, "bond_angles_degrees": [103.6, 108.7, 109.1], "iao_charge": -0.83, "iao_charge_in_the_clean_stack": -0.81}, {"atom": "In24", "bonds_angstrom": {"O107": 2.019, "O202": 2.096, "O68": 2.159, "O84": 2.196, "O174": 2.287}, "iao_charge": 1.23, "iao_charge_in_the_clean_stack": 1.22}, {"atom": "O61", "bonds_angstrom": {"In5": 2.116, "In7": 2.213, "In51": 2.31, "In12": 2.406}, "bond_angles_degrees": [88.9, 96.6, 102.6, 104.5, 117.7, 139.6], "iao_charge": -0.83, "iao_charge_in_the_clean_stack": -0.83}, {"atom": "In39", "bonds_angstrom": {"O226": 2.039, "O117": 2.121, "O58": 2.154, "O125": 2.258, "O97": 2.28}, "iao_charge": 1.25, "iao_charge_in_the_clean_stack": 1.26}, {"atom": "O109", "bonds_angstrom": {"In32": 2.093, "In23": 2.149, "In51": 2.151}, "bond_angles_degrees": [91.0, 116.0, 132.1], "iao_charge": -0.82, "iao_charge_in_the_clean_stack": -0.81}, {"atom": "In51", "bonds_angstrom": {"O111": 2.123, "O109": 2.151, "O121": 2.171, "O128": 2.182, "O61": 2.31, "O127": 2.448}, "iao_charge": 1.24, "iao_charge_in_the_clean_stack": 1.25}], "new_bonds_angstrom": {"In13–O174": 2.22, "In51–O61": 2.31, "O107–In251": 2.16, "O113–In251": 2.17, "O197–In251": 2.1, "O237–In251": 2.11, "O243–In251": 2.29}, "broken_bonds_angstrom": {"In13–O90": 2.85, "In24–O61": 3.14, "In39–O109": 2.69, "In51–O83": 2.83, "O129–Hf131": 3.07, "Hf169–O183": 2.98}, "largest_move_of_a_host_atom_angstrom": {"within 5 Å": 0.36, "beyond": 0.57}, "included_correction_for_periodic_images_eV": 0.04, "near_atoms_angstrom": {"In251": [0.08, -0.03, -0.05], "O237": [-1.4, 1.11, -1.03], "O197": [1.81, 0.47, 1.03], "O113": [-0.53, -2.08, -0.42], "O107": [1.36, 0.71, -1.61], "O243": [-1.13, -0.77, 1.75], "O224": [-0.76, 1.9, 1.81], "O250": [2.21, -2.11, -0.02], "In31": [-2.22, 2.4, 0.29], "Hf156": [-2.04, -2.48, 1.01], "Hf141": [2.59, -1.16, 1.84], "O220": [-0.92, -0.68, -3.25], "Hf149": [-2.11, 0.6, 2.82], "O245": [1.2, -2.65, 2.14], "In24": [2.65, 2.19, -1.15], "In12": [1.2, -0.19, -3.44], "O190": [-3.34, 0.91, 1.26], "In3": [-2.48, 0.55, -2.69], "O68": [2.41, 3.34, 0.66], "O174": [4.34, 1.39, 0.16], "O185": [-4.32, 0.98, -1.21], "O202": [2.26, 3.99, -2.15], "O61": [2.2, 1.85, -4.24], "O56": [-3.95, 3.55, 0.61], "In38": [-1.27, 4.97, -1.62], "In5": [1.19, 3.66, -3.84], "O84": [4.44, 2.18, -2.44], "O111": [1.49, -0.59, -5.44], "In13": [-5.26, 2.76, -0.88], "O90": [-3.35, 4.7, -1.76], "O128": [0.21, 2.97, -5.7], "O226": [-2.78, -0.34, -5.9], "O60": [4.79, 4.54, -0.5], "In51": [1.47, 1.32, -6.37], "In7": [4.2, 2.74, -4.54], "Hf146": [-4.32, -5.36, 0.02], "In1": [-4.1, -5.16, -3.4], "O97": [-2.88, -3.0, -6.39], "In23": [1.56, -1.55, -7.45], "O121": [2.99, 2.85, -6.58], "O109": [0.34, 0.19, -7.81], "In39": [-1.9, -1.26, -7.49], "O117": [-0.28, -2.63, -7.37], "O127": [3.21, -0.13, -7.28], "O58": [-2.17, 0.13, -9.11], "In32": [-0.17, 1.2, -9.57], "O125": [-3.22, -2.35, -8.96]}}, "change of HSE06's formation energy in a cell of twice the area, eV": 0.04, "higher_forms_without_the_electronic_search": {"r²SCAN": [{"eV_higher": 0.6, "net_spin_moment_mu_B": 0, "new_bonds_angstrom": {"In38–O237": 2.39, "O107–In251": 2.1, "O113–In251": 2.23, "O197–In251": 2.09, "O224–In251": 2.34, "O243–In251": 2.21}}]}}], "to_add_to_HSE06's_formation_energies_eV": {"with In from amorphous In₂O₃ that is in equilibrium with the element O": 3.71, "with Hf from amorphous HfO₂ that is in equilibrium with the element O": -10.39}, "agreement_of_the_functionals": {"formation_energies_of_one_sign": "3 of 3"}, "run_times": ["r²SCAN relaxation in our DFT code, 12 runs (250 atoms): 114 to 1,304 s each on 16 vCPUs (AMD EPYC, Intel Xeon).", "search of the defect's forms with the learned potential PET-MAD, 2 runs (250 atoms): 162 to 319 s each on 16 vCPUs (AMD EPYC, Intel Xeon).", "r²SCAN single point with a search for lower states in our DFT code, 5 runs (250 atoms): 163 to 284 s each on 32 vCPUs (AMD EPYC).", "r²SCAN rough single points on the proposed forms in our DFT code, 4 runs (250 atoms): 51 to 511 s each on 16 vCPUs (AMD EPYC, Intel Xeon).", "relaxations with a learned potential, and not DFT, 6 runs (250 atoms): 7 to 18 s each on one shared H100.", "HSE06 relaxation in our DFT code (250 atoms): 29 s on one H200.", "HSE06 single point with a search for lower states in our DFT code (250 atoms): 55 s on one H200.", "HSE06 relaxation in our DFT code, 3 runs (250 atoms): 475 to 1,132 s each on 32 vCPUs (AMD EPYC).", "HSE06 single point with a search for lower states in our DFT code, 3 runs (250 atoms): 1,371 to 1,883 s each on 32 vCPUs (AMD EPYC).", "HISS single point with a search for lower states in our DFT code, 3 runs (250 atoms): 78 to 99 s each on one H100.", "HISS single point with a search for lower states in our DFT code (250 atoms): 83 s on one H200.", "TASK single point with a search for lower states in our DFT code, 3 runs (250 atoms): 18 to 24 s each on one H100.", "TASK single point with a search for lower states in our DFT code (250 atoms): 154 s on 32 vCPUs (AMD EPYC).", "HSE06 single point with a search for lower states in our DFT code, 2 runs (250 atoms): 75 to 242 s each on one H100.", "r²SCAN relaxation in our DFT code (250 atoms): 19 s on one H100.", "HSE06 relaxation in our DFT code (500 atoms): 877 s on 60 vCPUs (Intel Xeon).", "HSE06 relaxation in our DFT code, 3 runs (500 atoms): 79 to 163 s each on one H100."]}